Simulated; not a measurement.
{"formula": "Cd3ZnTe4", "space_group": "I-42m", "property": "pair of antisites", "of": {"defect": "Cd and Zn on each other's sites", "charge": 0}, "method": {"name": "r²SCAN+rVV10 supercell, relaxed in a fixed cell", "program": "dft", "known_error": "It wasn't checked against measurement; in seven tests a larger cell changed it by up to 0.34 eV, and may change it by more where the two atoms aren't neighbours or leave their sites."}, "notes": ["Two nearby atoms of unlike elements, from among Cd, Te and Zn, were exchanged in a supercell of 64 atoms that repeats every 12.8 Å, and all atoms were relaxed in the fixed cell.", "Only the neutral defect was calculated, though in a crystal with a gap a charged one may cost less.", "An element's sites are numbered in the order in which the structure lists them.", "The values leave out spin–orbit coupling.", "The remaining notes are on the crystal's structure and ground state.", "The gap in r²SCAN+rVV10 is typically 20 to 30% too narrow, by our tests.", "With spin–orbit coupling a gap in r²SCAN+rVV10 is usually too narrow, so it needn't be nearer the real one than the gap without."], "structure": {"cell": {"a": 6.409, "c": 12.79}, "sites": [["Cd", "2a", 0, 0, 0], ["Cd", "4d", 0, 0.5, 0.25], ["Zn", "2b", 0, 0, 0.5], ["Te", "8i", 0.2377, 0.2377, 0.3803]], "relaxed_in": "r²SCAN+rVV10", "starting_structure": "a calculated one from the Alexandria database"}, "values": {"energy_to_exchange_two_nearby_atoms_eV": 0.04}, "ground_state": {"method": "r²SCAN+rVV10", "program": "dft", "energy_above_hull_meV_per_atom": 4, "magnetic_order": "none"}, "notes_on_the_results": {"notes": ["The cheapest pair is Cd2–Zn (4.53 Å), whose exchange takes 0.04 eV.", "The mean distance to the atoms that were nearest to each site goes from 2.81 to 2.65 Å with Zn on Cd2's site (4 Te) and from 2.64 to 2.81 Å with Cd on Zn's site (4 Te).", "The crystal's gap in r²SCAN+rVV10 is 1.30 eV, and the swap leaves no level deep in it, and no free electrons or holes.", "A learned potential (PET-OMat) gave DFT its first guesses, and found no other low minimum by pushing the atoms around this pair, leaving aside any in which it goes back. Also relaxed: Cd1–Zn (4.53 Å), 0.06 eV higher. Further pairs were relaxed only with that potential, which puts Cd1–Te (2.83 Å), Cd2–Te (2.81 Å) and Te–Zn (2.64 Å) higher, though it can misrank them."]}, "run_times": {"this_property": ["The learned potential PET-OMat, relaxations of a supercell with an antisite pair (64 atoms, 5 defect positions): 23 s on 16 vCPUs (Intel Xeon).", "r²SCAN+rVV10 relaxation in a fixed cell, 3 runs (64 atoms, 4 k-points): from 38 s (2 steps) to 52 s (4 steps) on 16 vCPUs (AMD EPYC), summing to 2.3 min.", "r²SCAN+rVV10 single point, 6 runs (64 atoms): from 69 s to 2.2 min (both of those: 4 k-points, spin-polarised) on 16 vCPUs (AMD EPYC), summing to 9.7 min.", "r²SCAN+rVV10 single point, 2 runs (8 atoms): 5 s (32 k-points) and 13 s (128 k-points) on 4 vCPUs.", "Together these used 3.3 vCPU-hours.", "Its runs, timed or not, include those on the perfect crystal."]}}